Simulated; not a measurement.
{"formula": "CaLaPd4Si4", "space_group": "P4/mmm", "property": "optical response and colour of a metal", "method": {"name": "r²SCAN", "program": "dft", "known_error": "In our tests on 21 metals, its reflectance near 633 nm missed the measured one by 4 percentage points in the median, but by 19 to 28 in copper, TiN and AuAl₂, and in an earlier test by 38 in VN."}, "notes": ["The spectrum is that of independent particles, without local fields or spin–orbit coupling. The free electrons' damping isn't calculated, but taken as 0.1 eV. The transitions between bands are smeared by 0.1 eV, and their lifetimes, which would smooth peaks and dips, are left out.", "A reflectance is a flat surface's at normal incidence, and the colour is that of its mirror reflection in daylight. They and ε are means over polarisations. The film is free-standing and has that mean ε, and the sunlight is AM1.5G. The sphere is far smaller than the wavelength, and a value for a range is a mean over photon energy.", "r²SCAN misplaces the f levels of La, so the transitions from or to them are unreliable.", "The lowest plasmon is taken as the first energy at which ε₁ rises through zero with an ε₂ under 2, or under 5 if that zero is sharp. The strongest peak of energy loss can lie far higher. Over 8 eV ε₁ often grazes zero, so the plasmon can be many eV wide, and another zero could have counted. Its energy hasn't been tested against measurement."], "values": {"unscreened_plasma_energy_of_free_electrons_eV": 4.8, "least_unscreened_plasma_energy_over_polarisations_eV": 4.54, "polarisation_of_plasmon_and_onset": "along c", "lowest_plasmon_eV": 14.72, "interband_onset_eV": null, "reflectance_percent": {"450 nm": 38, "550 nm": 52, "633 nm": 62, "650 nm": 64}, "permittivity_at_633_nm": {"ε1": -7.1, "ε2": 8.9}, "interband_ε2": {"0.5 eV": 56, "0.75 eV": 43, "1 eV": 30, "1.25 eV": 24, "1.5 eV": 17, "2 eV": 8.4, "3 eV": 7.4, "5 eV": 7.3}, "plasmonic_quality_−ε1/ε2_at_633_nm": 0.79, "colour_CIELAB": {"L*": 77, "a*": 5, "b*": 16, "C*": 17}, "sunlight_absorbed_by_an_opaque_piece_percent": 38, "daylight_through_a_10_nm_film_percent": 49, "width_of_hyperbolic_range_eV": 0.0, "absorption_of_a_small_sphere_in_water_um2_per_um3": {"400 to 700 nm": 30, "700 to 1350 nm": 5.2}, "mean_interband_ε2_from_800_to_2500_nm": 32}, "structure": {"cell": {"a": 4.254, "c": 9.871}, "sites": [["Ca", "1a", 0, 0, 0], ["La", "1d", 0.5, 0.5, 0.5], ["Pd", "4i", 0, 0.5, 0.2447], ["Si", "2g", 0, 0, 0.3768], ["Si", "2h", 0.5, 0.5, 0.1214]], "relaxed_in": "r²SCAN", "starting_structure": "a calculated one, made by putting other elements into a structure from the Materials Project or the Crystallography Open Database and relaxing it with the learned potential PET-OMat"}, "ground_state": {"method": "r²SCAN", "program": "dft", "energy_above_hull_meV_per_atom": 3, "magnetic_order": "none"}, "notes_on_the_results": {"notes": ["The free electrons' plasma energy is 4.80 eV (4.5 across c and 5.3 along c). The plasmon is given for light polarised along c, where the crystal conducts best. That polarisation's ε₁ first rises through zero at 2.95 eV, but with an ε₂ of 3.7 that is too damped to count as a plasmon. With such a loss a zero counts only if its width is under a fifth of its energy, and this one's width is 0.82 eV. The lowest zero that is sharp, or has little loss, is the plasmon at 14.72 eV.", "Up to 8 eV, the mean ε₂ of the transitions between bands has a local peak of 8.0 at 5.9 eV. For light polarised along c, the ε₂ of the transitions between bands is already over 1 at 0.3 eV, the lowest energy that is looked at, so no onset is given. A clear window, in which it stays under 1 just above the plasmon, is looked for only where the plasmon lies under 5 eV.", "At 633 nm, by axis, ε is −4.8 + 10i across c and −12 + 6.4i along c. Depending on the polarisation, it reflects 55% across c and 77% along c, a contrast of 23 points by the unrounded values.", "Between 0.5 and 5 eV, a small sphere of it in water absorbs with its most prominent peak at 2.62 eV, where its cross-section for each volume is 37 μm² per μm³ and ε is −2.9 + 4.0i for the polarisation that absorbs most. By 5 eV that cross-section has risen further, to 51. The sphere's plasmon needs ε₁ near −3.5 and a small ε₂.", "From 2.39 eV to 2.94 eV, ε₁ is negative for one polarisation and positive for another, and that is the widest of several such stretches. But to count as hyperbolic it has to be larger in size than ε₂ in both, and no such range is 0.05 eV wide. Within that stretch it comes nearest at 2.64 eV, where ε is 2.8 + 8.5i across c and −2.8 + 4.0i along c."]}, "run_times": {"this_property": ["r²SCAN single point with independent-particle optics (10 atoms, 300 k-points, 90 empty bands, k·p interpolation between the k-points): 32 min on 4 vCPUs (AMD EPYC)."]}}